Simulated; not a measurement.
{"film": "amorphous In₂O₃", "defect": "one added H", "method": "Plane-wave PAW DFT in VASP 6.6.1, with the potentials In_d, Ga_d_GW, Zn, O and H, at 450 eV, in a periodic amorphous cell of about 72 metal atoms, made self-consistent at the one k-point (¼, ¼, ¼). Each run begins with a rough one in PBEsol, which in a charged cell gives a BRMIX warning, as it starts from neutral atoms. Every run is a single point at a structure that r²SCAN relaxed in our DFT code, in a cell that a learned potential had quenched. A defect's structure is a minimum from a search about one site. It needn't be the lowest there, nor its charge the stable one. The cell has one defect for about 100 O, and a uniform background cancels any charge. Its O are matched to the perfect film's by the least movement, which also names any vacant site, and a distance from the defect is from the nearest of that site and its H. r²SCAN and LAK are meta-GGAs, and HSE06 is a screened hybrid. A quadrupole coupling, as NMR sees it, is C_Q = eQV_zz/h, where V_zz is the largest principal value in size of the electric field gradient at the nucleus, with the atoms at rest and no spin. η is that tensor's asymmetry, from 0 to 1, and near 1 the sign of C_Q means little. Q is 2.85783 for ²H, −25.58 for ¹⁷O, 772 for ¹¹⁵In, 107 for ⁷¹Ga and 122 for ⁶⁷Zn, in mb (Pyykkö, Mol. Phys. 116, 1328, 2018), the last good to 8%. The cores are frozen, so their polarisation is left out. The atoms described are any H, any hydroxyl's O, the nearest metal to any H on metal and, where electrons are trapped, the nearby metal or pair of metals whose spheres gain most s electrons in r²SCAN. Beside an H, those must also match the metals that hold the electrons in our DFT code. If that leaves no O or no metal, the most changed one is added, which is that within 4 Å whose 1s level the defect moves most, up or down. In, Ga and Zn count as bonded to O within 2.65, 2.35 and 2.5 Å, and to H within 2.45, 2.2 and 2.25, and H to O within 1.3.", "film's_making": "The film is modelled by 7 cubic, periodic and stoichiometric cells of 180 atoms, with no surface and no hydrogen of their own. A learned potential cooled each from a melt, at 30 K/ps from 1,900 to 700 K, at no pressure. Most compositions were cooled more slowly, but those like this one then tend to crystallise. 5 more of this film's cells were dropped for beginning to crystallise. r²SCAN relaxed the cells to zero pressure, though a cube keeps a shear stress of about 1 GPa, and aged them: it put a vacancy (neutral, and +2) or a proton at each O, or a hydride beside each metal atom, relaxed, undid that and relaxed again, and kept any form that was over 0.04 eV lower with no O–O or metal–metal bond. A wider search can still find lower ones. A sputtered or ALD film isn't made so, and its structure may differ.", "known_errors": "Against PySCF's r²SCAN with all electrons in 11 small molecules, the gradients at In, Ga and Zn were on average 10 to 12% too small with the usual potentials, and 2 to 4% with semicore ones, which free the next s and p shells. With either they were about 4% too small at O, and 3% too large at H. In four cells of amorphous InGaZnO₄, semicore potentials raised In's by 10%, Ga's by 9% and Zn's by 4%. No value here is corrected for that. In five defects' cells with the usual potentials, a cutoff of 600 eV or four k-points moved an element's in r²SCAN by under 1% on average. No larger cell was tried, and no second code has repeated a film.", "lab_check": "Against seven measured couplings of Zn, Ga and O in crystalline oxides and hydroxides, r²SCAN's median miss was 20%, which misses our bar of 15%, LAK's 20% and HSE06's 18%. r²SCAN's were 20 to 26% too small at three Ga, 43% at the one Zn, and up to 17% too large at three O. With semicore potentials, which we tried afterwards, its median miss was 18%. We found none at In or H, or in a film.", "series": "Quadrupole couplings: added H atoms in amorphous In₂O₃", "cell": {"name": "cell 5, site 128, from a search of the whole cell", "atoms_with_no_defect": "In72 O108", "side_Å": 13.43, "film's_density_g/cm³": 6.77}, "charge": "−1", "hydrogen_is": "a hydroxyl", "atoms_within_4_Å_of_the_defect_or_described_below,_by_their_numbers_in_this_cell,_xyz_in_Å": "H 180: 0.00 0.00 0.00; O 162: 0.38 -0.51 0.74; O 100: -1.25 0.48 -1.55; O 172: 2.01 1.24 -0.77; In 44: -0.22 -2.49 0.10; O 128: -0.52 2.00 1.57; In 14: -0.91 -0.05 2.44; In 8: -1.84 2.01 -0.18; In 34: 0.36 1.34 -2.50; In 66: 2.90 -0.55 -0.11; O 115: -2.65 0.45 1.24; In 6: 1.43 2.52 0.77; In 45: -1.43 -1.56 -2.22; O 89: 1.95 -2.38 -0.56; O 160: -0.09 2.95 -1.06; O 154: -2.01 -2.39 1.12; O 141: 0.44 -0.94 -3.19; O 155: -0.07 -1.90 3.18; O 139: 3.02 -0.99 2.05; In 59: -3.70 -1.28 0.47", "about_this_form": ["Unlike most, this form came from a search of the whole cell, and its H lies within 3.5 Å of the site.", "In r²SCAN this form's highest filled level lies over the conduction edge or within 0.3 eV of it, so in a larger cell the band may take its electrons.", "Its H is bonded as at charge +1, and metals nearby trap the two further electrons. Except in Ga-rich films with no In, such forms nearly always lie over their site's form at +1 in HSE06, even with the Fermi level at the conduction edge."], "nuclei": [{"nucleus": "²H of atom 180", "is": "a hydroxyl's H", "neighbours_(and_how_many_O_each_metal_has)": "nearest O at 0.975 and 2.05 Å; its O has In at 2.17 Å (4 O), In at 2.19 Å (6 O)", "C_Q_MHz": {"r²SCAN": 0.266, "LAK": 0.266, "HSE06": 0.268}, "η": {"r²SCAN": 0.04, "LAK": 0.04, "HSE06": 0.04}}, {"nucleus": "¹⁷O of atom 162", "is": "a hydroxyl's O", "neighbours_(and_how_many_O_each_metal_has)": "In at 2.17 Å (4 O), In at 2.19 Å (6 O); H at 0.975 Å", "from_the_defect_Å": 0.97, "in_the_perfect_film": "In at 2.06 Å (5 O), In at 2.12 Å (6 O), In at 2.35 Å (6 O)", "moved_from_there_Å": 0.34, "in_the_perfect_film_in_r²SCAN": {"C_Q_MHz": 4.82, "η": 0.32}, "C_Q_MHz": {"r²SCAN": -5.65, "LAK": -6.08, "HSE06": -5.6}, "η": {"r²SCAN": 0.26, "LAK": 0.21, "HSE06": 0.28}}, {"nucleus": "¹¹⁵In of atom 45", "is": "a metal with a share of the trapped electrons", "neighbours": "O at 2.15, 2.20, 2.21 and 2.29 Å; nearest metal In at 2.78 Å", "from_the_defect_Å": 3.07, "in_the_perfect_film": "O at 2.11, 2.14, 2.17, 2.21, 2.27 and 2.59 Å; nearest metal In at 3.28 Å", "moved_from_there_Å": 0.16, "s_electrons_gained_in_r²SCAN": 0.16, "in_the_perfect_film_in_r²SCAN": {"C_Q_MHz": -209, "η": 0.19}, "C_Q_MHz": {"r²SCAN": -132, "LAK": -156, "HSE06": -151}, "η": {"r²SCAN": 0.33, "LAK": 0.29, "HSE06": 0.32}}, {"nucleus": "¹¹⁵In of atom 44", "is": "a metal with a share of the trapped electrons", "neighbours": "O at 2.07, 2.10, 2.17 and 2.27 Å; nearest metal In at 2.78 Å", "from_the_defect_Å": 2.5, "in_the_perfect_film": "O at 2.06, 2.09, 2.11, 2.20 and 2.23 Å; nearest metal In at 3.10 Å", "moved_from_there_Å": 0.79, "s_electrons_gained_in_r²SCAN": 0.06, "in_the_perfect_film_in_r²SCAN": {"C_Q_MHz": -255, "η": 0.84}, "C_Q_MHz": {"r²SCAN": 149, "LAK": 128, "HSE06": 145}, "η": {"r²SCAN": 0.68, "LAK": 0.75, "HSE06": 0.73}}], "other_atoms_within_4_Å": {"columns": "the atom (and its neighbours), its distance from the defect in Å, C_Q in MHz in the perfect film in r²SCAN, the same here in r²SCAN, LAK and HSE06, and η here in r²SCAN", "rows": ["O 100 (In3) 2.05 4.06 3.38 3.05 3.70 0.25", "O 172 (In4) 2.49 2.02 2.42 2.24 2.59 0.48", "O 128 (In4) 2.59 -0.82 1.04 -0.98 1.11 0.93", "In 14 (6 O) 2.61 120 -138 -137 -146 0.89", "In 8 (6 O) 2.73 -189 -162 -159 -168 0.81", "In 34 (6 O) 2.86 -349 -347 -345 -367 0.33", "In 66 (5 O, was 6 O) 2.95 -126 125 124 130 0.62", "O 115 (In4) 2.97 -1.41 -1.32 -1.27 -1.36 0.72", "In 6 (6 O) 3.00 218 193 192 203 0.74", "O 89 (In4) 3.13 -1.69 -1.52 -1.39 -1.70 0.80", "O 160 (In4) 3.13 -3.54 -2.87 -2.63 -3.08 0.74", "O 154 (In3) 3.31 4.68 3.85 3.58 4.17 0.63", "O 141 (In4) 3.36 2.04 2.36 2.39 2.52 0.56", "O 155 (In3, was In4) 3.70 -2.00 3.39 3.08 3.64 0.91", "O 139 (In4) 3.78 -1.97 2.32 2.13 2.45 0.80", "In 59 (6 O) 3.94 138 -140 -140 -150 0.90"]}, "run_times": ["r²SCAN ground state, with core levels and field gradients, in VASP, 2 runs (180 to 181 atoms): 428 to 911 s each on 16 vCPUs (AMD EPYC).", "LAK ground state, with core levels and field gradients, in VASP (181 atoms): 787 s on 16 vCPUs (Intel Xeon).", "HSE06 ground state, with core levels and field gradients, in VASP (181 atoms): 2,326 s on 16 vCPUs (Intel Xeon)."]}